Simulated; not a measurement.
{"formula": "TaV2Ga", "space_group": "P4/mmm", "property": "electric field gradients and quadrupole couplings", "method": {"name": "r²SCAN", "program": "dft", "known_error": "In our tests on 74 crystals, none a known magnet or with a U, 83 quadrupole couplings lay typically 10% from the measured ones, but small ones can be far off, and in four salts with nearly degenerate d orbitals Fe's Mössbauer splittings were mostly 1.6 to 3 times too large."}, "notes": ["The gradients are for atoms at rest. Vzz is the tensor's principal value of largest size. A coupling is the size of eQVzz/h, for the isotope's tabulated quadrupole moment Q (Stone, IAEA, INDC(NDS)-0833, 2021).", "Spin–orbit coupling is left out, which can move the gradients at and beside Ta. In our tests it moved some heavy elements' by next to nothing, and Bi's in Bi₂Se₃ by over half.", "The gradients are those of the magnetic state, whose order, uneven filling of the orbitals or slight distortion can give a site a gradient or an asymmetry that the structure's symmetry forbids. Where it makes a site's atoms differ, the largest is given. An NQR line leaves out the hyperfine field of that order, which would split it.", "The remaining notes are on the crystal's structure and ground state.", "r²SCAN can give a metal moments that are too large, or that the real one lacks, and can choose the wrong order.", "r²SCAN's large moments on V made several metals' volumes over 5% too large in our tests."], "caution": "Some of these results are doubtful; see the notes after them.", "structure": {"cell": {"a": 3.208, "c": 5.915}, "sites": [["Ta", "1a", 0, 0, 0], ["V", "2h", 0.5, 0.5, 0.2529], ["Ga", "1b", 0, 0, 0.5]], "relaxed_in": "r²SCAN", "starting_structure": "a calculated one from the Alexandria database"}, "values": {"sites": {"Ta": {"Vzz_1e21_V_per_m2": 14.1, "asymmetry": 0.0, "isotope": "181Ta", "quadrupole_coupling_size_MHz": 1079, "highest_NQR_line_MHz": 231}, "V": {"Vzz_1e21_V_per_m2": -2.98, "asymmetry": 0.0, "isotope": "51V", "quadrupole_coupling_size_MHz": 3.75, "highest_NQR_line_MHz": 0.803}, "Ga": {"Vzz_1e21_V_per_m2": -4.61, "asymmetry": 0.0, "Vzz_axis": "along c (towards a neighbouring Ta)", "isotope": "69Ga", "quadrupole_coupling_size_MHz": 19.1, "highest_NQR_line_MHz": 9.53}}}, "ground_state": {"method": "r²SCAN", "program": "dft", "energy_above_hull_meV_per_atom": 59, "magnetic_order": "antiferromagnetic"}, "notes_on_the_results": {"notes": ["By Löwdin's projections, Ga's p orbital along the axis of Vzz holds 1.00 electrons, and the two across it 0.86 each on average. These counts move charge from anions to cations, so they compare only between sites with like neighbours, and to about 0.03 electron. In our tests an imbalance of under 0.2 electron followed the gradient poorly.", "At Ta and V, a coarser mesh of k-points may change the gradient by up to a quarter, or by 0.04 × 10²¹ V/m² where it is small."]}, "run_times": {"this_property": ["r²SCAN single point with electric field gradients, 2 runs (8 atoms, spin-polarised): 15 s (1,536 k-points) and 29 s (3,240 k-points) on 16 vCPUs (AMD EPYC).", "r²SCAN single point (8 atoms, 720 k-points, spin-polarised): 74 s on 4 vCPUs (Intel Xeon).", "Together these used 17 vCPU-minutes."]}}